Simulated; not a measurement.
{"formula": "CsAg5Cl8", "space_group": "P-1", "property": "relaxed structure and formation energy", "method": {"name": "r²SCAN+rVV10", "program": "dft"}, "notes": ["A learned potential took the relaxation's first steps, and DFT finished it. No distortion of lower symmetry was looked for, except any that an order of spins or orbitals brings, so the crystal may be unstable against one.", "The hull is built from a list of measured and predicted phases of these elements, in the same method. Most of those were relaxed by a learned potential and then loosely by DFT, which in a few left the potential's cell as it was.", "In our tests the cohesive energies of 22 transition metals missed by 0.4 eV per atom on average, and a compound carries its elements' errors in proportion.", "A label such as Ag1 counts that element's sites, in the structure's order.", "The formation energy is relative to bcc Cs, fcc Ag and Cl₂ molecules.", "Our list of phases has no other structure of this formula, so none was compared.", "r²SCAN+rVV10 can choose the wrong magnetic order, or give one to a crystal that really has none."], "caution": "Some of these results are doubtful; see the notes after them.", "structure": {"cell": {"a": 4.049, "b": 9.174, "c": 9.679, "alpha": 75.14, "beta": 77.9, "gamma": 85.89}, "sites": [["Cs", "1a", 0, 0, 0], ["Ag", "1e", 0.5, 0.5, 0], ["Ag", "2i", 0.1015, 0.4745, 0.6798], ["Ag", "2i", 0.2094, 0.8375, 0.5892], ["Cl", "2i", 0.1319, 0.673, 0.8451], ["Cl", "2i", 0.2918, 0.3354, 0.4778], ["Cl", "2i", 0.2936, -0.0011, 0.3281], ["Cl", "2i", 0.4542, 0.6803, 0.1587]], "relaxed_in": "r²SCAN+rVV10", "before_relaxation": {"source": "a calculated one from the Alexandria database", "space_group": "P-1", "cell": {"a": 4.233, "b": 9.474, "c": 9.804, "alpha": 75.05, "beta": 78.6, "gamma": 83.34}, "sites": [["Cs", "1a", 0, 0, 0], ["Ag", "1e", 0.5, 0.5, 0], ["Ag", "2i", 0.0976, 0.4714, 0.6821], ["Ag", "2i", 0.2223, 0.8336, 0.5862], ["Cl", "2i", 0.1361, 0.6685, 0.839], ["Cl", "2i", 0.279, 0.3384, 0.4793], ["Cl", "2i", 0.2823, 0.0035, 0.3341], ["Cl", "2i", 0.452, 0.6765, 0.156]]}}, "values": {"formation_energy_eV_per_atom": -0.893, "energy_above_hull_meV_per_atom": 39, "cohesive_energy_eV_per_atom": 2.83, "band_gap_eV": 0.08, "gap_is_direct": false, "least_direct_gap_eV": 0.16, "density_g_per_cm3": 4.67, "volume_Å3_per_atom": 24.27, "magnetic_order": "antiferromagnetic", "kind_of_order_is_decided_in_this_method": true, "net_moment_μB_per_formula_unit": 0.0, "dimensions_of_bonding": 3, "is_polar": false, "nearest_neighbours_Å": {"Ag–Cl": 2.5, "Cs–Cl": 3.53}, "neighbours": {"Cs": "10 Cl at 3.53 to 3.80 Å", "Ag1 and Ag3": "6 Cl (4 at 2.50 to 2.56 and 2 at 2.93 to 3.01 Å) [AgCl₆ octahedron, uneven bonds, angles 82 to 98°]", "Ag2": "6 Cl at 2.56 to 3.01 Å [AgCl₆ octahedron, uneven bonds, angles 75 to 102°]", "Cl1": "4 Ag (2 at 2.52, 1 at 2.74 and 1 at 3.01 Å) and 1 Cs at 3.64 Å", "Cl2": "5 Ag at 2.56 to 3.01 Å", "Cl3": "3 Ag (1 at 2.55, 1 at 2.56 and 1 at 2.94 Å, the nearest two 88° apart) and 2 Cs at 3.61 and 3.80 Å", "Cl4": "3 Ag (1 at 2.50 and 2 at 2.71 Å) and 2 Cs at 3.53 and 3.61 Å"}, "shortest_distances_of_other_pairs_Å": {"Ag–Ag": 3.26}, "lowest_mixture_of_other_formulas": [{"formula": "Ag5Cl6", "space_group": "C2/m", "share_of_atoms": 0.393, "formation_energy_eV_per_atom": -0.666, "structure_is_from": "Alexandria"}, {"formula": "CsAgCl3", "space_group": "I4/mmm", "share_of_atoms": 0.357, "formation_energy_eV_per_atom": -1.413, "structure_is_from": "the Materials Project"}, {"formula": "Ag3Cl4", "space_group": "P-1", "share_of_atoms": 0.25, "formation_energy_eV_per_atom": -0.66, "structure_is_by_analogy": true}], "energy_above_that_mixture_meV_per_atom": 39}, "notes_on_the_results": {"notes": ["Through its 6 Cl, Ag1 shares edges with 6 Ag, and corners with 4 Ag (Ag–Cl–Ag 124 to 136°). Through its 6 Cl, Ag2 shares a face with 1 Ag, edges with 6 Ag, and corners with 4 Ag (Ag–Cl–Ag 118 to 139°). Through its 6 Cl, Ag3 shares a face with 1 Ag, edges with 4 Ag, and corners with 6 Ag (Ag–Cl–Ag 118 to 139°). That count leaves out Cs.", "The band gap is indirect, from the zone-boundary point k = (0, 0.5, 0) to a point near k = (0.36, −0.1, 0.25). The least direct gap lies at a point near k = (0.36, −0.03, 0.38). Here k is in the reciprocal axes of the conventional cell.", "In r²SCAN+rVV10, a gap as narrow as this crystal's is often half the real one, or less."], "on_the_method": {"known_error": "On compounds with a large volume per atom in our tests, it missed measured formation enthalpies by 0.06 eV per atom and volumes by 1.7% on average. Its competing phases and elements may have used any of our builds. Put on one zero, their energies agreed within 0.13 meV per atom in nine of ten, but about one magnetic run in fifty ended in another state."}}, "run_times": {"relaxation_and_ground_state": ["The learned potential PET-MAD, first guess at the structure, which DFT may not use (14 atoms): 12 s on 4 vCPUs (Intel Xeon).", "r²SCAN+rVV10 single point, 17 runs: from 4 s (14 atoms, 63 k-points, light settings) to 3.1 min (28 atoms, 144 k-points, spin-polarised) on 16 vCPUs, summing to 9.4 min.", "r²SCAN+rVV10 relaxation, 6 runs: from 61 s (14 atoms, 128 k-points, 6 steps) to 6.0 min (14 atoms, 128 k-points, spin-polarised, 9 steps) on 16 vCPUs, summing to 15 min.", "r²SCAN+rVV10 single point with band energies, 3 runs (14 atoms, 288 k-points, spin-polarised): from 74 s (bands at 94 k-points) to 4.3 min (bands at 45 k-points) on 16 vCPUs, summing to 7.6 min.", "Together these used 8.6 vCPU-hours."]}}